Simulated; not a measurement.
{"formula": "Li2La3Pb4", "space_group": "C2/m", "property": "plasma frequency and Fermi velocity", "method": {"name": "r²SCAN", "program": "The DFT code and BoltzTraP2 26.3.1", "known_error": "In our tests on 28 metals, its plasma frequencies missed the measured ones by 13% in the median and were mostly too high, most of all in the magnets Fe and FeSn, at 1.7 and 2.6 times the measured."}, "notes": ["BoltzTraP2 interpolated the bands from 642 irreducible k-points. The sums over the Fermi surface are at 300 K, without spin–orbit coupling. The plasma frequency is Drude's, unscreened. All electrons are taken to have one mean free path λ, which isn't calculated. Correlations that make electrons heavier are left out."], "values": {"plasma_frequency_eV": 2.28, "rms_fermi_velocity_1e5_m_per_s": 3.6, "resistivity_times_mean_free_path_1e-16_ohm_m2": 36.8, "lowest_plasma_frequency_eV": 1.97, "highest_plasma_frequency_eV": 2.55, "resistivity_times_mean_free_path_along_best_axis_1e-16_ohm_m2": 31.7, "resistivity_times_mean_free_path_along_worst_axis_1e-16_ohm_m2": 40.9}, "structure": {"cell": {"a": 12.098, "b": 4.787, "c": 9.266, "beta": 106.92}, "sites": [["Li", "4i", 0.3138, 0, 0.6343], ["La", "2a", 0, 0, 0], ["La", "4i", 0.3692, 0, 0.3122], ["Pb", "4i", 0.0791, 0, 0.3895], ["Pb", "4i", 0.2966, 0, 0.9255]], "relaxed_in": "r²SCAN", "starting_structure": "a calculated one from the Open Quantum Materials Database"}, "ground_state": {"method": "r²SCAN", "program": "dft", "energy_above_hull_meV_per_atom": 17, "magnetic_order": "none"}, "notes_on_the_results": {"notes": ["The plasma frequency is 2.55 eV at 2° from [10−1], 2.26 along b and 1.97 at 14° from [101], with a root mean square of 2.28. On their own k-mesh, these sums have 0.44 states per eV and atom at the Fermi level.", "The resistivity times λ is 31.7 × 10⁻¹⁶ Ω m² at 7° from [10−1], 39.1 along b and 40.9 at 23° from [101], with a harmonic mean of 36.8."]}, "run_times": {"this_property": ["r²SCAN single point with band energies, 5 runs (9 atoms, 192 k-points): from 9 s to 24 s (both of those: bands at 320 k-points) on 16 vCPUs, summing to 86 s.", "BoltzTraP2, band interpolation and Boltzmann transport, 3 runs (9 atoms): from 2 s (6 bands, 86 irreducible k-points) to 5 s (7 bands, 642 irreducible k-points) on 4 vCPUs (AMD EPYC), summing to 9 s.", "Together these used 24 vCPU-minutes."]}}